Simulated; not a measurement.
{"title": "Selective deposition: binding and first reactions of WOCl₄ [tetrachlorooxotungsten] on bare TiN(100)", "notation": "A star marks what is bound to the surface.", "series": [{"series": "Selective deposition: WOCl₄ [tetrachlorooxotungsten] on each surface", "what_changes": "the surface"}, {"series": "Selective deposition: each precursor on bare TiN(100)", "what_changes": "the precursor"}], "method": {"slab": "The slab was cut from the bulk crystal, with 4 atomic layers. The lowest 2 are held at the bulk's places. For this record DFT relaxed all but the 52 held atoms of the slab's 104 (Ti₅₂N₅₂), in a periodic cell of 10.77 by 10.77 Å at 90° (1.16 nm²) that is 25 Å high.", "dft": "Plane-wave PAW DFT, with a cutoff of 540 eV (around which the plane waves fade out), a 3×3 mesh of k-points centred on Γ, Gaussian smearing of 0.2 eV and a dipole correction. Each gas is one molecule in a box, at the same cutoff. Structures were converged on r²SCAN+rVV10's own forces, to 0.03 eV/Å unless a doubt says otherwise, by our optimiser, in which a learned potential only chooses the next point. Each energy is then a single point with a search for lower electronic states, magnetic ones included. The values in optB88-vdW, rev-vdW-DF2 and RPBE are such single points on r²SCAN+rVV10's structures, and not those methods' own minima or saddles. RPBE has no dispersion term, so can put a state that dispersion binds, as it does a large adsorbed molecule, far too high.", "search_for_poses": "Poses of the whole molecule were proposed by the learned potential PET-MAD-S 1.6.0 and another learned potential, from 208 starts and by brief heating. DFT relaxed 5 of the lowest. The bound state is the lowest that stayed whole, of those and of the reactions' own starts, and a lower one may exist.", "search_for_reactions": "The sorts of reaction were chosen by rule, from the molecule's groups and the face's sites. Each was searched with the potential PET-MAD (PET-MAD-S 1.6, learned from r²SCAN without spin), with D3(BJ) added, from many docked starts at a few sites of each kind and from the lowest poses, by climbing from half-made bonds and by driving them. DFT followed the likeliest paths of the likeliest sorts, going by their tops and by how firmly their products are held. A product is its own path's, and a lower one may lie at another site. A saddle has a negative curvature in DFT, and was followed down on both sides. No barrier was searched for between the gas, the bound state and a path's own start. A lower path, or another reaction altogether, may exist.", "warnings": "The optimiser's points go through the program's interface for dynamics, which can warn of a trajectory's energy whenever the search jumps to an unrelated structure. A real change of electronic state at a given structure shows against its single point, and is then listed as a doubt.", "states": "All of these are r²SCAN+rVV10's, unless a key names another method. An atom's number is its place in the cell, and a bonded neighbour is any atom within about 1.3 times the sum of the covalent radii, which at a saddle can be a mere contact. Energies count from the surface before the step, with any arriving gas far away. An imaginary wavenumber is from DFT's curvature along a direction that the optimiser's model gave, so its size is a lower limit. Where a molecule has no bound empty level, its LUMO is a state of its box. A d band's centre is taken from 10 eV below the Fermi level to 5 eV above. The dipole is the whole cell's, and is positive where its positive end is on top. Lists of vibrations hold the other atoms still, and so can give a smaller imaginary one. Positions are those of the molecule and the atoms that hold it, with the vacuum along +z."}, "known_errors": ["This method's transition states missed our check against measurements: r²SCAN+rVV10 put 18 of 19, mostly of small molecules on silicon and metals, lower against the gas than experiments do, and was off by 0.38 eV on average (76% of their mean size, or 3.7 decades in a rate at 250 °C), and rev-vdW-DF2 by 0.30 eV (59%). A second check judged r²SCAN+rVV10's mean errors by pass marks that we fixed beforehand. Its measurements are mostly of small molecules, and its desorptions mostly of weakly bound ones, near 200 K. The 55 free-energy barriers to desorption from metals were 22% off, mostly too high, which passes, but is no better than guessing one value for all (rev-vdW-DF2 was 30% off, mostly too low, and misses). Without Au and Ag r²SCAN+rVV10's error is 32%, which would miss. The 31 on bare oxides and graphite were 18% off, which passes (rev-vdW-DF2 was 29% off, and misses). The 20 prefactors of desorption were 1.5 decades off, mostly too high, which only just passes, but is no better than guessing one value for all. The 16 free-energy barriers to a first reaction on metals were 26% off, mostly too low, which misses (rev-vdW-DF2 was 26% off, mostly too low, and misses). The 14 free-energy barriers to a layer's decomposition on metals were 51% off, mostly too high, which misses, and is no better than guessing one value for all (rev-vdW-DF2 was 50% off, and misses). The worst was four times too high, in a perfect layer that left its fragments no free site, and 3 more layers gave no value. The 10 chances that a precursor reacts at a collision were 4.2 decades off, too high in 8, which misses, and is no better than guessing one value for all (rev-vdW-DF2 was 4.0 decades off, too high in 8, and misses). About half of those references are our estimates from the dose that saturates a face, whereas the calculation is for its best site. The 12 chances that H₂ or CH₄ reacts at a collision with a metal were 1.6 decades off, too high in 12, which passes (rev-vdW-DF2 was 1.0 decades off, too high in 10, and passes). The 43 full layers' densities were 27% off, which misses. On metals the outcome was right for 42 of 43 molecules that react on heating, and 18 of 27 that leave whole, which misses. Another 5 of its slowest cases hadn't ended. No rate was checked for a precursor of Mo, Ru or Hf, on a native oxide, or for any precursor on a layer.", "In r²SCAN+rVV10, 39 bound states moved by 0.02 eV on average (1% of the binding), and by 0.2 eV at most. The tops of 34 fastest reactions moved by 0.11 eV (11% of the barrier): four were lower by 0.1 to 0.5 eV, and three were higher, the worst by 0.8 and 1.2 eV. Once a slower reaction's top fell by 0.5 eV, which made it the fastest. Both searches share their potentials and their rules for sites, so they can miss the same path.", "Outside the rates, energies are electronic ones, extrapolated to no smearing, with no zero-point, thermal or entropy terms and no spin–orbit coupling. They hold for this slab and coverage, and the slab's size wasn't varied for this case.", "The face is one ideal slab, without steps, defects or impurities other than any that its description names, and it carries one such molecule in each cell.", "These are calculated steps on ideal slabs, and no forecast of whether or where a film grows, even where the methods agree. A rule that we built on such steps called 22 of 50 published cases of selective deposition rightly (44%), where always saying “no selectivity” gets 25."], "binding": {"value": {"quantity": "adsorption energy, which is negative where it binds. With its sign turned it's the barrier to desorption, if none lies in the way of adsorption", "eV": {"r²SCAN+rVV10": -5.09, "optB88-vdW": -4.62, "rev-vdW-DF2": -4.44, "RPBE": -2.58}, "agreement": "The slab's 3 methods with dispersion agree on the sign, and span 0.65 eV, or 13% of r²SCAN+rVV10's value. RPBE, without dispersion, has the same sign as r²SCAN+rVV10."}, "relaxed_poses_above_the_lowest_in_r²SCAN+rVV10_eV": "0.00, 0.00, 0.00, 0.00, 0.69. These are the relaxations' own energies, before any search for a lower magnetic state.", "held_by": "1 bond between its O and the face's Ti, 1 bond between its W and the face's N and 3 bonds between its Cl and the face's Ti", "shortest_distances_Å": {"its O to the face's Ti": 2.01, "its W to the face's N": 2.14, "its Cl to the face's Ti": 2.42}, "its_most_stretched_bond": "W–Cl, by 12%", "states": {"the surface alone": {"bonded_neighbours_Å": {"Ti91": "N78 2.00, N104 2.12, N103 2.12, N101 2.12, N100 2.12", "N101": "Ti79 2.12, Ti88 2.12, Ti89 2.12, Ti91 2.12, Ti53 2.16"}, "bader_charges_e": {"Ti91": 1.84, "N101": -1.78}, "work_function_eV": 2.79, "d_band_centres_from_the_fermi_level_eV": {"Ti91": 0.6}, "dipole_e_Å": -0.14}, "the free molecule": {"bonded_neighbours_Å": {"W105": "O106 1.67, Cl109 2.29, Cl110 2.29, Cl107 2.29, Cl108 2.29", "O106": "W105 1.67"}, "bader_charges_e": {"W105": 2.61, "O106": -0.73}, "homo_lumo_gap_eV": {"r²SCAN+rVV10": 2.36}}, "the bound molecule": {"bonded_neighbours_Å": {"Ti91": "O106 2.01, N103 2.10, N100 2.13, N104 2.14, N101 2.14, N78 2.15", "N101": "Ti53 2.04, Ti91 2.14, Ti88 2.16, Ti79 2.16, Ti89 2.18, W105 2.14", "W105": "O106 1.80, N101 2.14, Cl110 2.35, Cl107 2.41, Cl108 2.42, Cl109 2.56", "O106": "W105 1.80, Ti91 2.01"}, "bader_charges_e": {"Ti91": 1.93, "N101": -1.83, "W105": 2.15, "O106": -1.01, "sum over the atoms from the gas": -1.3}, "work_function_eV": 4.85, "dipole_e_Å": -1.49}}, "vibrations": {"method": "r²SCAN+rVV10, harmonic, with imaginary wavenumbers written as negative", "moving_atoms": "Cl4NOW", "zero_point_energy_less_the_reactants_eV": 0.03, "wavenumbers_per_cm": [737, 583, 520, 498, 431, 340, 299, 293, 257, 253, 251, 229, 211, 143, 138, 131, 115, 101, 88, 66, 42]}, "positions_Å": "Ti53 7.04 7.87 10.39; N78 7.45 5.80 10.26; Ti79 9.17 8.30 12.40; Ti88 4.93 7.45 12.42; Ti89 6.61 10.00 12.40; Ti91 7.46 5.76 12.41; N100 5.37 5.36 12.32; N101 7.05 7.87 12.43; N103 7.88 3.70 12.35; N104 9.55 6.20 12.32; W105 7.05 7.63 14.56; O106 7.43 5.88 14.42; Cl107 4.68 7.33 14.83; Cl108 9.37 8.28 14.82; Cl109 6.57 10.12 14.85; Cl110 7.08 7.54 16.91"}, "reactions": [{"sort": "scission of its W–Cl bond", "equation": "WOCl₄ → WOCl₃* + Cl*", "reacting_bonds": {"where_the_path's_search_began": "over one Ti atom", "bonds_to_break": ["W105–Cl107"], "pairs_that_the_search_drew_together": ["W105–Ti82", "Cl107–Ti82"]}, "outcome": "One saddle was found on the path.", "values": [{"quantity": "barrier, from the bound molecule to the highest saddle", "eV": {"r²SCAN+rVV10": 0.72, "optB88-vdW": 0.69, "rev-vdW-DF2": 0.72, "RPBE": 0.71}, "agreement": "The slab's 3 methods with dispersion span 0.03 eV, or 4% of r²SCAN+rVV10's value."}, {"quantity": "energy of the highest saddle, from the reactants apart", "eV": {"r²SCAN+rVV10": -4.38, "optB88-vdW": -3.93, "rev-vdW-DF2": -3.72, "RPBE": -1.86}, "agreement": "The slab's 3 methods with dispersion agree on the sign, and span 0.66 eV, or 15% of r²SCAN+rVV10's value. RPBE, without dispersion, has the same sign as r²SCAN+rVV10."}, {"quantity": "reaction energy with all the products on the surface, from the reactants apart", "eV": {"r²SCAN+rVV10": -5.16, "optB88-vdW": -4.66, "rev-vdW-DF2": -4.43, "RPBE": -2.44}, "agreement": "The slab's 3 methods with dispersion agree on the sign, and span 0.73 eV, or 14% of r²SCAN+rVV10's value. RPBE, without dispersion, has the same sign as r²SCAN+rVV10."}], "notes": ["In the potential, 1 of the 18 paths that were found reached the product with no saddle."], "states": [{"state": "the path's start", "is": "a minimum", "energy_eV": -5.09, "lengths_Å": {"W105–Cl107": 2.56, "W105–Ti82": 3.24, "Cl107–Ti82": 2.45}, "bonded_neighbours_Å": {"Ti82": "N95 2.08, N69 2.13, N104 2.13, N94 2.13, N103 2.18, Cl107 2.45", "W105": "O106 1.79, N103 2.13, Cl108 2.35, Cl110 2.41, Cl109 2.41, Cl107 2.56", "Cl107": "Ti82 2.45, W105 2.56"}, "bader_charges_e": {"Ti82": 1.88, "W105": 2.15, "Cl107": -0.68, "sum over the atoms from the gas": -1.3}, "work_function_eV": 4.85, "dipole_e_Å": -1.48, "other_bonds_since_the_reactants": "Ti81–Cl109, Ti90–O106, Ti91–Cl110 and N103–W105 formed"}, {"state": "the saddle", "is": "a saddle", "energy_eV": -4.38, "lengths_Å": {"W105–Cl107": 3.51, "W105–Ti82": 3.11, "Cl107–Ti82": 2.62}, "imaginary_wavenumber_per_cm": 52, "bonded_neighbours_Å": {"Ti82": "N94 2.11, N95 2.11, N69 2.17, N104 2.18, N103 2.18, Cl107 2.62", "W105": "O106 1.80, N103 2.13, Cl108 2.32, Cl109 2.38, Cl110 2.44", "Cl107": "Ti82 2.62, Ti86 2.65"}, "bader_charges_e": {"Ti82": 1.81, "W105": 1.92, "Cl107": -0.7, "sum over the atoms from the gas": -1.54}, "work_function_eV": 4.76, "dipole_e_Å": -1.43, "other_bonds_since_the_reactants": "Ti81–Cl109, Ti86–Cl107, Ti90–O106, Ti91–Cl110 and N103–W105 formed"}, {"state": "the path's end", "is": "a minimum", "energy_eV": -5.16, "lengths_Å": {"W105–Cl107": 5.28, "W105–Ti82": 3.03, "Cl107–Ti82": 4.03}, "bonded_neighbours_Å": {"Ti82": "N95 2.09, N104 2.13, N94 2.14, N103 2.15, N69 2.15, Cl108 2.49", "W105": "O106 1.83, N103 1.99, Cl110 2.37, Cl109 2.44, Cl108 2.46", "Cl107": "Ti86 2.31"}, "bader_charges_e": {"Ti82": 1.87, "W105": 1.85, "Cl107": -0.65, "sum over the atoms from the gas": -1.72}, "work_function_eV": 4.37, "dipole_e_Å": -1.18, "other_bonds_since_the_reactants": "Ti81–Cl109, Ti82–Cl108, Ti86–Cl107, Ti90–O106, Ti91–Cl110 and N103–W105 formed"}], "vibrations_at_its_top": {"method": "r²SCAN+rVV10, harmonic, with imaginary wavenumbers written as negative", "moving_atoms": "Cl4NOW", "zero_point_energy_less_the_reactants_eV": 0.02, "wavenumbers_per_cm": [735, 606, 514, 477, 409, 360, 309, 279, 269, 251, 246, 226, 151, 140, 134, 115, 93, 78, 69, 57, -39]}, "positions_Å": {"the saddle": "N69 9.94 4.13 10.29; Ti81 8.30 1.63 12.46; Ti82 10.02 4.09 12.46; Ti86 12.41 2.50 12.36; Ti90 5.79 3.30 12.43; Ti91 7.46 5.89 12.35; N94 10.34 2.02 12.25; N95 12.06 4.61 12.25; N103 7.87 3.74 12.42; N104 9.57 6.22 12.35; W105 7.78 3.48 14.52; O106 6.00 3.25 14.41; Cl107 11.29 3.31 14.62; Cl108 8.43 3.64 16.74; Cl109 8.29 1.17 14.83; Cl110 7.57 5.89 14.79", "the path's end": "N69 9.94 4.14 10.27; Ti81 8.30 1.55 12.35; Ti82 9.98 4.16 12.43; Ti86 12.44 2.46 12.50; Ti90 5.75 3.32 12.47; Ti91 7.44 5.85 12.42; N94 10.38 2.06 12.34; N95 12.04 4.57 12.34; N103 7.89 3.71 12.36; N104 9.54 6.25 12.33; W105 7.65 3.87 14.33; O106 5.88 3.39 14.44; Cl107 12.66 2.30 14.79; Cl108 9.98 4.35 14.91; Cl109 8.26 1.56 14.84; Cl110 7.21 6.12 14.90"}}], "other_sorts_that_were_searched": [{"sort": "scission of its W–O bond", "equation": "WOCl₄ → WCl₄* + O*", "outcome": "The potential ranked it behind those above, so DFT didn't follow it."}], "rates": {"about": "Rates are by transition-state theory, from each named method's energies on r²SCAN+rVV10's structures, with a value for each temperature. The spread is the range of the methods' logarithms. rev-vdW-DF2 and optB88-vdW are close kin, so their agreement shows little. Gases are ideal, with their translation, rigid rotation, symmetry number and spin. Calculated vibrations are r²SCAN+rVV10's harmonic ones, of the whole molecule and of the surface's light atoms that it engages. A small imaginary one counts as real, and any under 50 cm⁻¹ is raised to that. Every site is taken to cover 0.2 nm², to match the calculated one, to ignore its neighbours and to trap each molecule that strikes it while it's empty. Desorption follows from that by detailed balance. “At once” marks a constant over kT/h, about 10¹³ s⁻¹, where this theory fails and no spread is given. A reaction's rate is how fast an unreacted site is converted for good, if that were its only reaction. A product can fall back until its by-product leaves, or until a further step uses it up, which is assumed to take a second. Only the time that a site spends unreacted is counted, so a rate can exceed that step's. The rate includes the wait for a molecule, so it can't exceed the collisions, and methods that all reach that limit may still differ on the barrier. Tunnelling, other conformers and a weakly bound molecule's free gliding are left out, so the spread isn't the whole error. These are single steps on an ideal face, and not rates of growth.", "celsius": [150, 250, 350, 450], "gas_pressure_Pa": 10, "log10_collisions_with_a_site_per_second": [4.1, 4.1, 4.1, 4.0], "the_whole_molecule": {"vibrations": "calculated", "entropy_of_adsorption_J_per_mol_K_at_250_C_and_1_bar": -205, "desorption": {"log10_prefactor_per_second_at_250_C": 18.6, "arrhenius_activation_energy_eV_at_250_C": {"r²SCAN+rVV10": 4.99, "rev-vdW-DF2": 4.34, "optB88-vdW": 4.52}, "log10_rate_constant_per_second": {"r²SCAN+rVV10": [-40.9, -29.5, -21.8, -16.2], "rev-vdW-DF2": [-33.1, -23.2, -16.5, -11.7], "optB88-vdW": [-35.3, -24.9, -18.0, -13.0], "spread": [7.8, 6.3, 5.3, 4.5]}}, "log10_share_of_sites_taken_if_it_did_not_react": {"r²SCAN+rVV10": [0.0, 0.0, 0.0, 0.0], "rev-vdW-DF2": [0.0, 0.0, 0.0, 0.0], "optB88-vdW": [0.0, 0.0, 0.0, 0.0], "spread": [0.0, 0.0, 0.0, 0.0]}}, "reactions": [{"equation": "WOCl₄ → WOCl₃* + Cl*", "note": "By r²SCAN+rVV10 at 150 °C its product mostly falls back, so its rate rests on the assumed further step, and would be higher if that is quicker.", "vibrations": "calculated", "over_its_transition_state_from_the_bound_molecule": {"log10_prefactor_per_second_at_250_C": 12.8, "arrhenius_activation_energy_eV_at_250_C": {"r²SCAN+rVV10": 0.72, "rev-vdW-DF2": 0.72, "optB88-vdW": 0.69}, "log10_rate_constant_per_second": {"r²SCAN+rVV10": [4.2, 5.9, 7.0, 7.8], "rev-vdW-DF2": [4.2, 5.8, 7.0, 7.8], "optB88-vdW": [4.6, 6.1, 7.2, 8.0], "spread": [0.4, 0.3, 0.2, 0.2]}}, "log10_reverse_rate_constant_per_second": {"r²SCAN+rVV10": [3.2, 5.0, 6.2, 7.0], "rev-vdW-DF2": [4.0, 5.6, 6.7, 7.5], "optB88-vdW": [3.9, 5.5, 6.6, 7.4], "spread": [0.8, 0.6, 0.5, 0.5]}, "log10_rate_of_first_reaching_its_product_per_site_per_second": {"r²SCAN+rVV10": [3.9, 4.1, 4.1, 4.0], "rev-vdW-DF2": [3.9, 4.1, 4.1, 4.0], "optB88-vdW": [4.0, 4.1, 4.1, 4.0], "spread": [0.1, 0.0, 0.0, 0.0]}, "log10_rate_per_site_per_second": {"r²SCAN+rVV10": [1.1, 0.9, 0.8, 0.7], "rev-vdW-DF2": [0.2, 0.2, 0.2, 0.2], "optB88-vdW": [0.7, 0.6, 0.6, 0.5], "spread": [0.9, 0.7, 0.6, 0.5]}}]}, "run_times": ["placing of the adsorbate's starts, by geometry alone: 3 s on 4 vCPUs (AMD EPYC).", "relaxations with a learned potential, and not DFT, 2 runs (110 atoms): 2 to 30 s each on one shared H100.", "anneals by molecular dynamics, and relaxations with a learned potential, and not DFT, 2 runs (110 atoms): 35 to 55 s each on one shared H100.", "search for poses with the learned potential PET-MAD-S 1.6.0 and D3 (110 atoms): 451 s on 16 vCPUs (Intel Xeon).", "r²SCAN+rVV10 relaxation, with the learned potential PET-MAD choosing the steps, 6 runs (104 to 110 atoms): 124 to 1,114 s each on 16 vCPUs (AMD EPYC, Intel Xeon).", "r²SCAN+rVV10 single point, with a search for lower electronic states, 5 runs (104 to 110 atoms): 737 to 2,547 s each on 16 vCPUs (AMD EPYC, Intel Xeon).", "r²SCAN+rVV10 relaxation of a molecule in the DFT code, with the learned potential PET-MAD choosing the steps (6 atoms): 22 s on 8 vCPUs (AMD EPYC).", "r²SCAN+rVV10 single point of a molecule in the DFT code, with a search for lower electronic states (6 atoms): 31 s on 8 vCPUs (AMD EPYC).", "search for the step's paths with the learned potential PET-MAD and D3(BJ), 2 runs (110 atoms): 1,805 to 3,631 s each on 16 vCPUs (AMD EPYC, Intel Xeon).", "r²SCAN+rVV10 search for saddles and their ends in the DFT code, with the learned potential PET-MAD choosing the steps (110 atoms): 12,943 s on 32 vCPUs (Intel Xeon).", "rev-vdW-DF2 single point of a molecule in the DFT code, with a search for lower electronic states (6 atoms): 42 s on 8 vCPUs (Intel Xeon).", "optB88-vdW single point of a molecule in the DFT code, with a search for lower electronic states (6 atoms): 40 s on 8 vCPUs (Intel Xeon).", "RPBE single point of a molecule in the DFT code, with a search for lower electronic states (6 atoms): 15 s on 8 vCPUs (Intel Xeon).", "rev-vdW-DF2 single point, with a search for lower electronic states, 2 runs (104 to 110 atoms): 348 to 935 s each on 16 vCPUs (AMD EPYC, Intel Xeon).", "optB88-vdW single point, with a search for lower electronic states, 2 runs (104 to 110 atoms): 336 to 429 s each on 16 vCPUs (AMD EPYC).", "RPBE single point, with a search for lower electronic states, 2 runs (104 to 110 atoms): 377 to 384 s each on 16 vCPUs (AMD EPYC).", "rev-vdW-DF2 single points on 3 structures in the DFT code, with a search for lower electronic states (110 atoms): 3,574 s on 16 vCPUs (Intel Xeon).", "optB88-vdW single points on 3 structures in the DFT code, with a search for lower electronic states (110 atoms): 1,338 s on 16 vCPUs (AMD EPYC).", "RPBE single points on 3 structures in the DFT code, with a search for lower electronic states (110 atoms): 1,996 s on 16 vCPUs (Intel Xeon).", "r²SCAN+rVV10 force constants by finite differences in the DFT code, 5 runs (104 to 110 atoms): 292 to 2,283 s each on 16 vCPUs (AMD EPYC, Intel Xeon).", "r²SCAN+rVV10 force constants by finite differences in the DFT code (6 atoms): 112 s on 8 vCPUs (AMD EPYC)."]}